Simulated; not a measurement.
{"formula": "Sr2Ir3Ge5", "space_group": "Ibam", "property": "relaxed structure and formation energy", "method": {"name": "r²SCAN", "program": "our DFT code", "known_error": "On alloys and other crystals with few anions or none in our tests, it missed measured formation enthalpies by 0.05 eV per atom and volumes by 1.5% on average. Its competing phases and elements may have used any of our builds. Put on one zero, their energies agreed within 0.13 meV per atom in nine of ten, but about one magnetic run in fifty ended in another state."}, "notes": ["A learned potential took the relaxation's first steps, and DFT finished it. No distortion of lower symmetry was looked for, except any that an order of spins or orbitals brings, so the crystal may be unstable against one.", "The values with spin–orbit coupling rest on a further run, with no atom moved. All the others leave it out. In our tests on six compounds, our DFT code and VASP differed by 0.01 eV per atom on average in the coupling's effect on the formation energy.", "The hull is built from a list of measured and predicted phases of these elements, in the same method. Most of those were relaxed by a learned potential and then loosely by DFT, which in a few left the potential's cell as it was.", "In our tests the cohesive energies of 22 transition metals missed by 0.4 eV per atom on average, and a compound carries its elements' errors in proportion.", "The states at the Fermi level are averaged over about 0.1 eV.", "A label such as Ir1 counts that element's sites, in the structure's order.", "The formation energy is relative to fcc Sr (ferromagnetic in r²SCAN, unlike the real metal; the moments lower that metal by about 8 meV per Sr atom), fcc Ir and diamond Ge.", "Our list of phases has no other structure of this formula, so none was compared."], "values": {"formation_energy_eV_per_atom": -0.609, "energy_above_hull_meV_per_atom": 40, "cohesive_energy_eV_per_atom": 5.04, "band_gap_eV": 0.0, "states_at_fermi_level_per_eV_per_atom": 0.37, "unenhanced_sommerfeld_coefficient_mJ_per_K2_per_mol_of_atoms": 0.88, "density_g_per_cm3": 9.76, "volume_Å3_per_atom": 18.97, "magnetic_order": "none", "formation_energy_with_spin_orbit_eV_per_atom": -0.598, "band_gap_with_spin_orbit_eV": 0.0, "states_at_fermi_level_with_spin_orbit_per_eV_per_atom": 0.38, "dimensions_of_bonding": 3, "is_polar": false, "nearest_neighbours_Å": {"Ir–Ge": 2.45, "Sr–Ge": 3.07}, "neighbours": {"Sr": "10 Ge at 3.07 to 3.37 Å and 7 Ir at 3.25 to 3.61 Å", "Ir1": "6 Ge (4 at 2.54 and 2 at 2.74 Å), 2 Ir at 3.02 Å and 4 Sr at 3.54 Å", "Ir2": "5 Ge (1 at 2.45, 2 at 2.51 and 2 at 2.53 Å) and 4 Sr (1 at 3.25, 2 at 3.28 and 1 at 3.44 Å)", "Ge1": "4 Ir at 2.53 Å, 2 Ge at 3.02 Å and 4 Sr at 3.25 Å", "Ge2": "3 Ir (2 at 2.51 and 1 at 2.74 Å), 4 Ge (2 at 2.70 and 2 at 3.02 Å) and 4 Sr at 3.32 Å", "Ge3": "3 Ir (1 at 2.45 and 2 at 2.54 Å), 2 Ge at 2.70 Å and 4 Sr (1 at 3.07, 2 at 3.24 and 1 at 3.37 Å)"}, "lowest_mixture_of_other_formulas": [{"formula": "SrIrGe3", "space_group": "I4mm", "share_of_atoms": 0.5, "formation_energy_eV_per_atom": -0.576, "structure_is_from": "the Materials Project"}, {"formula": "SrIr2Ge2", "space_group": "I4/mmm", "share_of_atoms": 0.5, "formation_energy_eV_per_atom": -0.721, "structure_is_from": "the Materials Project"}], "energy_above_that_mixture_meV_per_atom": 40}, "structure": {"cell": {"a": 10.222, "b": 12.312, "c": 6.031}, "sites": [["Sr", "8j", 0.2315, 0.3663, 0], ["Ir", "4a", 0, 0, 0.25], ["Ir", "8j", 0.1053, 0.6398, 0], ["Ge", "4b", 0.5, 0, 0.25], ["Ge", "8g", 0, 0.2229, 0.25], ["Ge", "8j", 0.1604, 0.0992, 0]], "relaxed_in": "r²SCAN", "before_relaxation": {"source": "a calculated one from the Alexandria database", "space_group": "Ibam", "cell": {"a": 10.303, "b": 12.41, "c": 6.092}, "sites": [["Sr", "8j", 0.2322, 0.3663, 0], ["Ir", "4a", 0, 0, 0.25], ["Ir", "8j", 0.1057, 0.6397, 0], ["Ge", "4b", 0.5, 0, 0.25], ["Ge", "8g", 0, 0.2236, 0.25], ["Ge", "8j", 0.1604, 0.0991, 0]]}}, "notes_on_the_results": {"notes": ["The relaxed crystal is itself among the listed phases, one from Alexandria.", "No lower state came from starting with parallel or opposed spins."]}, "run_times": {"relaxation_and_ground_state": ["The learned potential PET-MAD, first guess at the structure, which DFT may not use (20 atoms): 16 s on 4 vCPUs (Intel Xeon).", "Our DFT code, r²SCAN single point, 2 runs (20 atoms): 44 s (32 k-points, spin-polarised) and 48 s (96 k-points, light settings) on 4 vCPUs (Intel Xeon).", "Our DFT code, r²SCAN single point, 10 runs: from 11 s (20 atoms, 128 k-points, light settings) to 66 s (40 atoms, 64 k-points, spin-polarised, light settings) on 16 vCPUs, summing to 4.1 min.", "Our DFT code, r²SCAN relaxation (20 atoms, 96 k-points, 6 steps): 18 s on 16 vCPUs (Intel Xeon).", "Our DFT code, r²SCAN single point with band energies (20 atoms, 144 k-points, bands at 122 k-points): 17 s on 16 vCPUs (AMD EPYC).", "Our DFT code, r²SCAN single point with density of states (20 atoms, 45 k-points, 360-point k-mesh for the density of states): 22 s on 16 vCPUs (Intel Xeon).", "Our DFT code, r²SCAN+SOC single point with density of states (20 atoms, 45 k-points, 360-point k-mesh for the density of states): 32 s on 16 vCPUs (AMD EPYC).", "Together these used 97 vCPU-minutes."]}}